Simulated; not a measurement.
{"formula": "BiGaS3", "space_group": "Ama2", "property": "Seebeck coefficient against doping and temperature", "of": {"carriers": "holes"}, "method": {"name": "Boltzmann equation at a constant relaxation time, on r²SCAN's bands with spin–orbit coupling and without rVV10", "program": "The DFT code and BoltzTraP2 26.3.1", "known_error": "In our only tests with gaps over 1 eV in r²SCAN, on three oxides and TiCoSb, whose gaps reach 2.2 eV, it fell short of all 14 measured coefficients, typically by a third. Our checks add no k-points between the lines that a note describes, so a value can occasionally be off by several times what they show, above all where many bands cross near an edge, as in a supercell."}, "notes": ["Each mass is that of one parabolic band with as many holes and the same conductivity or Seebeck coefficient.", "The values without an axis are for grains of all orientations side by side.", "While one sign of carrier conducts, the coefficient depends on how the relaxation time changes with energy, and not on its length. The second set of values has scattering in proportion to the density of states, which in doped crystals missed measurements by more, nearly always falling short, and sometimes had the wrong sign.", "The highest power factor is sought among the dopings of 10¹⁷ to 10²¹ per cm³ that give the coefficient the carriers' own sign, and leave the Fermi level within 0.5 eV of the gap.", "Doping only moves the Fermi level in the static crystal's bands, which is crude at 10²¹ per cm³. Phonon drag and polarons are left out, and whether the crystal can be so doped or so heated isn't calculated.", "The remaining notes are on the crystal's structure and ground state.", "Without spin–orbit coupling, the gap in r²SCAN+rVV10 of a compound of Pb, Bi or Po can be far wider than the real one, as it is in PbTe and Bi₂Te₃.", "With spin–orbit coupling a gap in r²SCAN+rVV10 is usually too narrow, so it needn't be nearer the real one than the gap without."], "caution": "The crystal's structure or ground state is in some doubt; see the notes after the results.", "structure": {"cell": {"a": 3.872, "b": 21.377, "c": 6.173}, "sites": [["Bi", "4b", 0.25, 0.1625, 0], ["Ga", "4b", 0.25, 0.3874, 0.0495], ["S", "4b", 0.25, 0.0693, 0.7074], ["S", "4b", 0.25, 0.2904, 0.2044], ["S", "4b", 0.25, 0.4103, 0.6973]], "relaxed_in": "r²SCAN+rVV10", "starting_structure": "a calculated one from the Alexandria database"}, "values": {"net_doping_per_cm3": [1e+18, 1e+19, 1e+20, 1e+21], "seebeck_coefficient_microvolt_per_K": {"300 K": [620, 422, 235, 80], "600 K": [713, 515, 318, 135], "900 K": [759, 561, 364, 173]}, "seebeck_coefficient_with_scattering_by_density_of_states_microvolt_per_K": {"300 K": [530, 334, 156, 46], "600 K": [649, 451, 258, 101], "900 K": [710, 515, 320, 144]}, "seebeck_coefficient_by_axis_microvolt_per_K": {"a": {"300 K": [621, 424, 235, 79], "600 K": [716, 517, 321, 140], "900 K": [764, 566, 369, 180]}, "b": {"300 K": [612, 415, 227, 72], "600 K": [700, 502, 305, 119], "900 K": [744, 546, 349, 158]}, "c": {"300 K": [624, 428, 242, 92], "600 K": [717, 519, 322, 132], "900 K": [751, 552, 354, 156]}}, "conductivity_over_relaxation_time_1e18_per_ohm_m_s": {"300 K": [0.021, 0.2, 2.0, 16], "600 K": [0.016, 0.16, 1.6, 14], "900 K": [0.014, 0.14, 1.3, 12]}, "conductivity_over_relaxation_time_by_axis_1e18_per_ohm_m_s": {"a": {"300 K": [0.041, 0.41, 3.9, 31], "600 K": [0.032, 0.32, 3.2, 27], "900 K": [0.028, 0.28, 2.7, 25]}, "b": {"300 K": [0.012, 0.12, 1.1, 8.4], "600 K": [0.0086, 0.086, 0.84, 6.7], "900 K": [0.0068, 0.068, 0.66, 5.7]}, "c": {"300 K": [0.0092, 0.092, 0.89, 7.8], "600 K": [0.0077, 0.077, 0.76, 6.7], "900 K": [0.0064, 0.064, 0.63, 5.7]}}, "undoped_seebeck_coefficient_microvolt_per_K": {"900 K": -267}, "undoped_seebeck_coefficient_with_scattering_by_density_of_states_microvolt_per_K": {"900 K": -800}, "undoped_seebeck_coefficient_by_axis_microvolt_per_K": {"a": {"900 K": -40}, "b": {"900 K": -639}, "c": {"900 K": -213}}, "undoped_conductivity_over_relaxation_time_1e18_per_ohm_m_s": {"900 K": 0.00039}, "undoped_conductivity_over_relaxation_time_by_axis_1e18_per_ohm_m_s": {"a": {"900 K": 0.0006}, "b": {"900 K": 0.00039}, "c": {"900 K": 0.00017}}, "undoped_carriers_of_each_sign_per_cm3": {"900 K": 9900000000000000.0}, "fermi_level_below_the_valence_band_top_eV": {"300 K": [-0.11, -0.05, 0.01, 0.12], "600 K": [-0.3, -0.18, -0.06, 0.09], "900 K": [-0.51, -0.33, -0.15, 0.06]}, "conductivity_mass_in_electron_masses": {"300 K": [1.4, 1.4, 1.4, 1.8], "600 K": [1.7, 1.7, 1.8, 2.1], "900 K": [2.1, 2.1, 2.1, 2.3]}, "seebeck_mass_in_electron_masses": {"300 K": [2.7, 2.7, 2.8, 2.8], "600 K": [2.7, 2.7, 2.7, 2.6], "900 K": [2.6, 2.6, 2.6, 2.5]}, "highest_power_factor_over_relaxation_time_1e10_W_per_m_K2_s": {"300 K": 14, "600 K": 26, "900 K": 36}, "doping_at_that_power_factor_per_cm3": {"300 K": 4e+20, "600 K": 6e+20, "900 K": 1e+21}, "seebeck_coefficient_at_that_power_factor_microvolt_per_K": {"300 K": 145, "600 K": 170, "900 K": 176}, "gap_of_these_bands_eV": 1.58}, "ground_state": {"method": "r²SCAN+rVV10", "program": "dft", "energy_above_hull_meV_per_atom": 43, "magnetic_order": "none"}, "notes_on_the_results": {"notes": ["The bands have a gap of 1.58 eV, against a gap of 2.00 eV without spin–orbit coupling.", "Within 0.3 eV of their top, the valence bands have maxima at a point near k = (0.17, 0, 0) (2 valleys, in one spin–orbit branch), at a point near k = (0.17, 0, 0) (2 valleys, in one spin–orbit branch, 0.01 eV lower), at the zone-boundary point k = (0, 1, 0) (one valley, 0.10 eV lower), at a point near k = (0.14, 0.98, 0.08) (4 valleys, in one spin–orbit branch, 0.21 eV lower) and further off at other points. Here k is in the reciprocal axes of the conventional cell. Valleys with a barrier of under 15 meV between them count as one. Where the coupling parts the spins, a valley that is named for a point may lie beside it. Where two bands cross, the interpolation can make the crossing look like a valley.", "The sums count the calculated bands' states within 1.2 eV of the band edges, with BoltzTraP2's limit on the Fermi function's argument (fd._FD_XMAX) set to 60. For the second set, our script finds the mean squared velocity at each energy in bins of 0.005 meV, on up to eight randomly shifted k-meshes.", "BoltzTraP2 interpolated the bands from 842 k-points that symmetry leaves distinct, and misses further points near the edges by about 1 meV. The crystal's lattice planes lie up to 10.7 Å apart, so each k-point near a band edge was put on a line of 16 across the zone, at right angles to those planes. As a check, the sums were repeated with lines of half as many, and with a Fourier series that is smoother from one line to the next, each time with other random shifts. That changes the given tables of Seebeck coefficients and conductivities by 1% or less, with a coefficient's size taken as at least 86 μV/K and at most 500.", "The undoped values hang on the gap, and the coefficient above all on the assumption that electrons and holes have the same relaxation time. At 900 K they hold only for a perfect crystal, since a real one's defects can outnumber so few carriers. At 300 and 600 K so few carriers cross the gap that they aren't given.", "The remaining notes are on the crystal's structure and ground state.", "Learned potentials relaxed some other structures of this formula and put them higher, and DFT didn't calculate them, so one may still be lower."]}, "run_times": {"this_property": ["r²SCAN single point, 2 runs (10 atoms): 5 s (40 k-points) and 26 s (144 k-points) on 4 vCPUs.", "r²SCAN single point with band energies, 2 runs (10 atoms, 40 k-points): 6 s (bands at 11 k-points) and 10 s (bands at 62 k-points) on 4 vCPUs (AMD EPYC 9R45).", "r²SCAN+SOC single point with band energies, 3 runs (10 atoms, 40 k-points): from 23 s (bands at 59 k-points) to 39 s (bands at 140 k-points) on 16 vCPUs (AMD EPYC), summing to 88 s.", "r²SCAN+SOC single point with band energies, 3 runs (10 atoms, 40 k-points): from 87 s (bands at 216 k-points) to 2.9 min (bands at 215 k-points) on 16 vCPUs (Intel Xeon), summing to 6.7 min.", "BoltzTraP2, band interpolation and Boltzmann transport, 3 runs (10 atoms, 22 bands): from 13 s (452 irreducible k-points) to 23 s (842 irreducible k-points) on 4 vCPUs (AMD EPYC), summing to 54 s.", "BoltzTraP2, band interpolation and search for valleys (10 atoms, 22 bands, 202 irreducible k-points): 3 s on 4 vCPUs (AMD EPYC).", "Together these used 2.3 vCPU-hours."]}}